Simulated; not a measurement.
{"formula": "La5IrIn2", "space_group": "Pbam", "property": "Mössbauer parameters", "of": {"nucleus": "193Ir"}, "method": {"name": "r²SCAN", "program": "dft", "known_error": "These runs use's own PAW data, which differ from the ground state's."}, "notes": ["Spin–orbit coupling is left out, which can move the gradients at and beside Ir and In. In our tests it moved some heavy elements' by next to nothing, and Bi's in Bi₂Se₃ by over half."], "values": {"sites": {"Ir": {"isomer_shift_mm_per_s": 3.15, "quadrupole_splitting_mm_per_s": 6.63, "Vzz_1e21_V_per_m2": 42.6, "asymmetry": 0.24, "Vzz_axis": "towards a neighbouring La"}}}, "structure": {"cell": {"a": 8.291, "b": 12.696, "c": 4.922}, "sites": [["La", "2a", 0, 0, 0], ["La", "4g", 0.1343, 0.3016, 0], ["La", "4h", 0.1843, 0.5703, 0.5], ["Ir", "2c", 0, 0.5, 0], ["In", "4h", 0.0766, 0.8319, 0.5]], "relaxed_in": "r²SCAN", "starting_structure": "a calculated one from the Alexandria database"}, "ground_state": {"method": "r²SCAN", "program": "dft", "energy_above_hull_meV_per_atom": 2, "magnetic_order": "none"}, "notes_on_the_results": {"notes": ["The parameters are for atoms at rest. Velocities are for the γ ray of 73 keV. The splitting has the sign of eQVzz, for the ground level's tabulated quadrupole moment Q of +751 mb (Stone, IAEA, INDC(NDS)-0833, 2021).", "By Löwdin's projections in the DFT code, Ir's d orbitals hold 8.03 electrons, and dxy + dx²−y² − (dxz + dyz)/2 − dz² is +0.11, with z along the axis of Vzz. These counts move charge from anions to cations, so they compare only between sites with like neighbours, and to about 0.03 electron. A positive imbalance makes Vzz more positive, but uneven p orbitals, which aren't counted, often outweigh it.", "The isomer shift is against Ir metal, from the density at the nucleus by a straight line that is fitted to the measured shifts of 7 sites. So few sites make the known error itself unsure, and five of them are complex ions, which we calculated in salts of our own choice."]}, "run_times": {"this_property": ["r²SCAN single point with electric field gradients (16 atoms, 360 k-points): 2.7 min on 4 vCPUs (Intel Xeon).", "r²SCAN single point with electric field gradients on a coarser k-mesh as a check (16 atoms, 180 k-points): 79 s on 4 vCPUs (Intel Xeon).", "r²SCAN single point (16 atoms, 180 k-points): 27 s on 16 vCPUs (AMD EPYC).", "Together these used 23 vCPU-minutes."]}}